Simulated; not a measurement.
{"material": "Pd(111) on LaGaO₃(100) (orthorhombic perovskite structure)", "family": "metal films on oxides and halides", "design": {"metal": "Pd(111)", "substrate": "LaGaO3(100)"}, "interface": "Pd(111) on LaGaO₃(100) (orthorhombic perovskite structure)", "metal_structure": "fcc", "model": "A clean film on a clean face, at 0 K. It is strained to a common cell with at least six of its atoms to a layer, and never to a smaller one or a multiple of that, even where the two lattices match, so it usually meets the face at many different sites. The work of adhesion is the work to part them, or twice the metal's surface energy if that is less. The contact angle follows from it by the Young–Dupré equation.", "method": "r²SCAN+rVV10 with PAW at 450 eV, in the DFT code. The learned potential PET-MAD searched for the face's reconstruction and the film's placing, and DFT relaxed the lowest that it found, with the ceramic's lower half held and the film's outer layers rigid. There is no dipole correction. Each material's crystal and surface energy, and an insulator's band edges, were calculated once beforehand, and aren't among this design's timed runs.", "check_against_measurements": {"summary": "The work of adhesion was compared with published wetting, mostly read at second hand (Harding 1970, Ogino 1973, Li 1992, Gladkikh 2015, and others). Nearly all is of liquid drops, whose works were divided by 0.78, the median ratio of the liquids' measured tensions to the calculated surface energies. On 46 pairs, changes were 0.73 J/m² off, against 0.84 for predicting none, but changes of substrate alone were no better than predicting none, and Fe, Co and Ni on silica came out about 1 J/m² too low. So the least change is supported only for a change of metal. A single contact angle, fitted to all pairs, does better, at 0.60. Pairs that reacted in the laboratory were left out, though some are allowed here, such as Ti on MgO. The angle was not scored, and the height and the barrier are unchecked. Three pairs that were found later, on Y₂O₃ and BaTiO₃, were missed by 0.4 to 0.6 J/m², and leave those figures nearly as they are. Only 16 of the listed crystals were compared, so the rest are unchecked, as are films of Sb, Bi and compounds.", "properties": {"work of adhesion": {"bar": "missed, with an error in a change of 0.73 J/m² where at most 0.45 was allowed, and 73% of signs right where 80% were needed", "least_change_taken_as_resolved": "0.8 J/m²"}}, "failed": {"a work of adhesion's change between two substrates": "an error in a change of 0.68 J/m², against a bar of 0.45 and 0.60 for predicting no change"}}, "work_of_adhesion_J_per_m2": 1.42, "work_to_part_J_per_m2": 1.42, "work_to_part_before_sides_relax_J_per_m2": 1.62, "work_to_part_by_PET_MAD_J_per_m2": 1.02, "given_back_as_sides_relax_J_per_m2": {"film": 0.04, "ceramic": 0.16}, "contact_angle_degrees": 104, "metal_surface_energy_J_per_m2": 1.89, "ceramic_surface_energy_mean_of_both_faces_J_per_m2": 1.59, "first_layer_above_highest_ceramic_atom_angstrom": 1.85, "first_layer_to_nearest_ceramic_atom": {"Pd–O": {"least_angstrom": 2.03, "mean_angstrom": 2.68, "film_atoms": 20, "film_atoms_near_the_least": 6, "near_means_within_angstrom": 0.35}, "Pd–La": {"least_angstrom": 2.87, "mean_angstrom": 3.45, "film_atoms": 20, "film_atoms_near_the_least": 5, "near_means_within_angstrom": 0.35}, "Pd–Ga": {"least_angstrom": 2.84, "mean_angstrom": 3.5, "film_atoms": 20, "film_atoms_near_the_least": 5, "near_means_within_angstrom": 0.35}}, "in_the_top_angstrom_of_a_cell_of_the_bare_face": "3 O and 1 La", "area_angstrom2": 128.1, "film_principal_strains": [-0.0019, -0.0211], "angle_as_laid_between_film_shortest_in_plane_bond_and_face_shortest_repeat_degrees": 25.1, "k_mesh": [3, 2, 1], "electron_barrier_with_HSE06_edges_eV": 2.63, "ceramic_HSE06_gap_on_its_mesh_eV": 5.53, "barrier_range_over_the_middle_atoms_eV": 0.44, "barrier_definition": "The bulk's HSE06 conduction edge, lined up on the electrostatic potential at the slab's middle atoms, less the slab's r²SCAN+rVV10 Fermi level. The range is the span of those atoms' line-ups. That span is between single sites of a thin, relaxed slab, and isn't the mean's error. In 173 test designs the innermost atoms alone moved the mean by at most about 0.25 eV.", "bulk_HSE06_and_r2SCAN_edges_seconds_on_16_CPUs": 175, "crystals": ["LaGaO₃ is indexed in Pnma, with a = 5.481 Å, b = 7.755 Å, c = 5.508 Å, as DFT relaxed it. It started from the Crystallography Open Database's entry 1526869, which PET-MAD relaxed first."], "structure_relaxed_by_PET_MAD": {"cell_angstrom": [[-7.755, 5.508, 0.0], [-7.755, -11.015, 0.0], [0.0, 0.0, 30.016]], "elements": ["O", "O", "O", "O", "O", "O", "La", "La", "La", "O", "O", "O", "Ga", "Ga", "Ga", "Ga", "Ga", "Ga", "O", "O", "O", "La", "La", "La", "O", "O", "O", "O", "O", "O", "O", "O", "O", "O", "O", "O", "La", "La", "La", "O", "O", "O", "Ga", "Ga", "Ga", "Ga", "Ga", "Ga", "O", "O", "O", "La", "La", "La", "O", "O", "O", "O", "O", "O", "O", "O", "O", "O", "O", "O", "La", "La", "La", "O", "O", "O", "Ga", "Ga", "Ga", "Ga", "Ga", "Ga", "O", "O", "O", "La", "La", "La", "O", "O", "O", "O", "O", "O", "O", "O", "O", "O", "O", "O", "La", "La", "La", "O", "O", "O", "Ga", "Ga", "Ga", "Ga", "Ga", "Ga", "O", "O", "O", "La", "La", "La", "O", "O", "O", "O", "O", "O", "Pd", "Pd", "Pd", "Pd", "Pd", "Pd", "Pd", "Pd", "Pd", "Pd", "Pd", "Pd", "Pd", "Pd", "Pd", "Pd", "Pd", "Pd", "Pd", "Pd", "Pd", "Pd", "Pd", "Pd", "Pd", "Pd", "Pd", "Pd", "Pd", "Pd", "Pd", "Pd", "Pd", "Pd", "Pd", "Pd", "Pd", "Pd", "Pd", "Pd", "Pd", "Pd", "Pd", "Pd", "Pd", "Pd", "Pd", "Pd", "Pd", "Pd", "Pd", "Pd", "Pd", "Pd", "Pd", "Pd", "Pd", "Pd", "Pd", "Pd", "Pd", "Pd", "Pd", "Pd", "Pd", "Pd", "Pd", "Pd", "Pd", "Pd", "Pd", "Pd", "Pd", "Pd", "Pd", "Pd", "Pd", "Pd", "Pd", "Pd"], "positions_angstrom": [[-11.711, -3.77, 5.5], [-3.956, 1.738, 5.5], [-3.956, -3.77, 5.5], [-7.678, -9.276, 5.5], [-7.678, 1.739, 5.5], [-7.678, -3.769, 5.5], [-9.695, -2.87, 6.322], [-9.695, -8.378, 6.322], [-9.695, 2.637, 6.322], [-5.818, -5.89, 6.349], [-13.574, -5.89, 6.349], [-5.818, -0.383, 6.349], [-7.688, -5.351, 6.534], [-7.688, -10.859, 6.534], [-7.688, 0.156, 6.534], [-11.703, -5.351, 6.534], [-3.948, 0.156, 6.534], [-3.948, -5.351, 6.534], [-9.694, -5.35, 6.51], [-1.939, 0.157, 6.51], [-9.694, 0.157, 6.51], [-13.573, -2.79, 6.552], [-5.817, 2.717, 6.552], [-5.817, -2.79, 6.552], [-11.418, -1.52, 7.59], [-11.418, -7.027, 7.59], [-3.663, -1.52, 7.59], [-7.972, -1.52, 7.591], [-7.972, -7.027, 7.591], [-7.972, 3.988, 7.591], [-11.898, -4.327, 8.124], [-4.142, 1.181, 8.124], [-4.142, -4.327, 8.124], [-7.49, -9.834, 8.124], [-7.49, 1.181, 8.124], [-7.49, -4.326, 8.124], [-9.694, -0.07, 9.069], [-9.694, -5.577, 9.069], [-1.939, -0.07, 9.069], [-5.817, -7.89, 9.191], [-5.817, 3.125, 9.191], [-5.817, -2.382, 9.191], [-7.738, -2.735, 9.205], [-7.738, -8.243, 9.205], [-7.738, 2.772, 9.205], [-11.651, -2.735, 9.205], [-11.651, -8.243, 9.205], [-3.896, -2.735, 9.205], [-9.695, -3.085, 9.18], [-9.695, -8.593, 9.18], [-9.695, 2.422, 9.18], [-13.572, -5.502, 9.418], [-5.817, 0.006, 9.418], [-5.817, -5.502, 9.418], [-11.352, -1.256, 10.479], [-11.352, -6.764, 10.479], [-3.596, -1.256, 10.479], [-8.037, -1.256, 10.479], [-8.037, -6.764, 10.479], [-8.037, 4.251, 10.479], [-11.88, -3.97, 10.821], [-4.107, 1.528, 10.819], [-4.117, -3.982, 10.815], [-7.515, -9.482, 10.83], [-7.504, 1.534, 10.822], [-7.512, -3.982, 10.811], [-9.696, -2.739, 11.809], [-9.684, -8.264, 11.825], [-1.951, -2.745, 11.833], [-5.823, -5.855, 11.964], [-13.567, -5.836, 11.964], [-5.812, -0.343, 11.956], [-7.764, -5.522, 12.022], [-7.758, -11.022, 12.024], [-7.749, -0.014, 12.018], [-11.634, -5.505, 12.019], [-3.867, -0.01, 12.025], [-11.631, -0.017, 12.026], [-9.702, -5.167, 12.049], [-1.932, 0.316, 12.083], [-9.684, 0.324, 12.061], [-13.576, -2.814, 12.208], [-5.797, 2.702, 12.154], [-5.823, -2.82, 12.166], [-11.388, -1.616, 13.157], [-11.376, -7.098, 13.143], [-3.672, -1.582, 13.164], [-7.992, -1.61, 13.153], [-8.011, -7.109, 13.168], [-7.953, 3.91, 13.125], [-11.884, -4.316, 13.685], [-4.07, 1.16, 13.679], [-4.127, -4.346, 13.631], [-7.545, -9.847, 13.715], [-7.455, 1.142, 13.663], [-7.547, -4.32, 13.646], [-9.673, -0.041, 14.588], [-9.722, -5.501, 14.577], [-1.929, -0.039, 14.645], [-5.841, -7.992, 14.7], [-5.772, 2.963, 14.681], [-5.8, -2.572, 14.692], [-7.785, -2.714, 14.764], [-7.817, -8.178, 14.806], [-7.784, 2.763, 14.658], [-11.613, -2.686, 14.792], [-11.581, -8.176, 14.73], [-3.81, -2.743, 14.722], [-9.698, -3.114, 14.905], [-9.712, -8.631, 14.854], [-9.679, 2.348, 14.609], [-13.602, -5.578, 15.018], [-5.755, -0.099, 14.972], [-5.832, -5.513, 15.004], [-11.478, -1.013, 15.727], [-11.51, -6.529, 15.762], [-3.654, -1.199, 15.83], [-7.857, -1.066, 15.722], [-7.946, -6.483, 15.75], [-7.903, 4.263, 15.777], [-13.6, -0.715, 17.852], [-9.722, -3.455, 17.554], [-8.496, -5.958, 17.676], [-15.129, -2.941, 17.608], [-12.439, -3.211, 17.528], [-11.274, -5.68, 17.662], [-10.096, -8.16, 17.706], [-16.728, -5.071, 17.758], [-13.995, -5.347, 17.825], [-12.862, -7.87, 17.724], [-11.703, -10.293, 17.678], [-18.32, -7.288, 17.695], [-15.571, -7.517, 17.688], [-14.422, -10.021, 17.67], [-13.26, -12.558, 17.808], [-12.081, 1.522, 17.605], [-17.128, -9.759, 17.658], [-8.179, -1.228, 17.711], [-7.029, -3.726, 17.544], [-10.951, -0.973, 17.695], [-13.525, 0.912, 19.997], [-9.64, -1.869, 19.936], [-8.48, -4.353, 19.906], [-15.063, -1.323, 20.042], [-12.325, -1.618, 20.034], [-11.179, -4.092, 19.876], [-10.01, -6.548, 19.982], [-16.604, -3.51, 19.996], [-13.882, -3.77, 20.0], [-12.727, -6.28, 20.036], [-11.579, -8.754, 19.992], [-18.19, -5.709, 20.013], [-15.461, -5.984, 20.051], [-14.326, -8.457, 19.968], [-13.153, -10.936, 20.012], [-19.723, -7.935, 20.028], [-17.034, -8.175, 19.939], [-15.866, -10.665, 19.992], [-6.949, -2.151, 20.007], [-10.814, 0.609, 19.964], [-5.654, -3.043, 22.269], [-9.531, -0.289, 22.269], [-8.368, -2.767, 22.269], [-7.205, -5.246, 22.269], [-12.246, -0.014, 22.269], [-11.082, -2.492, 22.269], [-9.919, -4.97, 22.269], [-8.756, -7.449, 22.269], [-13.797, -2.216, 22.269], [-12.634, -4.695, 22.269], [-11.47, -7.173, 22.269], [-10.307, -9.652, 22.269], [-15.348, -4.42, 22.269], [-14.184, -6.898, 22.269], [-13.021, -9.376, 22.269], [-11.858, -11.855, 22.269], [-16.899, -6.622, 22.269], [-15.736, -9.101, 22.269], [-14.572, -11.579, 22.269], [-18.45, -8.826, 22.269], [-13.668, -0.656, 24.516], [-9.79, -3.41, 24.516], [-8.626, -5.888, 24.516], [-15.219, -2.859, 24.516], [-12.504, -3.134, 24.516], [-11.341, -5.613, 24.516], [-10.178, -8.091, 24.516], [-16.77, -5.062, 24.516], [-14.055, -5.337, 24.516], [-12.892, -7.816, 24.516], [-11.729, -10.294, 24.516], [-18.321, -7.265, 24.516], [-15.606, -7.54, 24.516], [-14.443, -10.019, 24.516], [-13.28, -12.497, 24.516], [-12.116, 1.547, 24.516], [-17.157, -9.744, 24.516], [-8.239, -1.207, 24.516], [-7.075, -3.685, 24.516], [-10.953, -0.931, 24.516]]}, "structure_relaxed_by_DFT": {"cell_angstrom": [[-7.755, 5.508, 0.0], [-7.755, -11.015, 0.0], [0.0, 0.0, 30.016]], "elements": ["O", "O", "O", "O", "O", "O", "La", "La", "La", "O", "O", "O", "Ga", "Ga", "Ga", "Ga", "Ga", "Ga", "O", "O", "O", "La", "La", "La", "O", "O", "O", "O", "O", "O", "O", "O", "O", "O", "O", "O", "La", "La", "La", "O", "O", "O", "Ga", "Ga", "Ga", "Ga", "Ga", "Ga", "O", "O", "O", "La", "La", "La", "O", "O", "O", "O", "O", "O", "O", "O", "O", "O", "O", "O", "La", "La", "La", "O", "O", "O", "Ga", "Ga", "Ga", "Ga", "Ga", "Ga", "O", "O", "O", "La", "La", "La", "O", "O", "O", "O", "O", "O", "O", "O", "O", "O", "O", "O", "La", "La", "La", "O", "O", "O", "Ga", "Ga", "Ga", "Ga", "Ga", "Ga", "O", "O", "O", "La", "La", "La", "O", "O", "O", "O", "O", "O", "Pd", "Pd", "Pd", "Pd", "Pd", "Pd", "Pd", "Pd", "Pd", "Pd", "Pd", "Pd", "Pd", "Pd", "Pd", "Pd", "Pd", "Pd", "Pd", "Pd", "Pd", "Pd", "Pd", "Pd", "Pd", "Pd", "Pd", "Pd", "Pd", "Pd", "Pd", "Pd", "Pd", "Pd", "Pd", "Pd", "Pd", "Pd", "Pd", "Pd", "Pd", "Pd", "Pd", "Pd", "Pd", "Pd", "Pd", "Pd", "Pd", "Pd", "Pd", "Pd", "Pd", "Pd", "Pd", "Pd", "Pd", "Pd", "Pd", "Pd", "Pd", "Pd", "Pd", "Pd", "Pd", "Pd", "Pd", "Pd", "Pd", "Pd", "Pd", "Pd", "Pd", "Pd", "Pd", "Pd", "Pd", "Pd", "Pd", "Pd"], "positions_angstrom": [[-11.711, -3.77, 5.5], [-3.956, 1.738, 5.5], [-3.956, -3.77, 5.5], [-7.678, -9.276, 5.5], [-7.678, 1.739, 5.5], [-7.678, -3.769, 5.5], [-9.695, -2.87, 6.322], [-9.695, -8.378, 6.322], [-9.695, 2.637, 6.322], [-5.818, -5.89, 6.349], [-13.574, -5.89, 6.349], [-5.818, -0.383, 6.349], [-7.688, -5.351, 6.534], [-7.688, -10.859, 6.534], [-7.688, 0.156, 6.534], [-11.703, -5.351, 6.534], [-3.948, 0.156, 6.534], [-3.948, -5.351, 6.534], [-9.694, -5.35, 6.51], [-1.939, 0.157, 6.51], [-9.694, 0.157, 6.51], [-13.573, -2.79, 6.552], [-5.817, 2.717, 6.552], [-5.817, -2.79, 6.552], [-11.418, -1.52, 7.59], [-11.418, -7.027, 7.59], [-3.663, -1.52, 7.59], [-7.972, -1.52, 7.591], [-7.972, -7.027, 7.591], [-7.972, 3.988, 7.591], [-11.898, -4.327, 8.124], [-4.142, 1.181, 8.124], [-4.142, -4.327, 8.124], [-7.49, -9.834, 8.124], [-7.49, 1.181, 8.124], [-7.49, -4.326, 8.124], [-9.694, -0.07, 9.069], [-9.694, -5.577, 9.069], [-1.939, -0.07, 9.069], [-5.817, -7.89, 9.191], [-5.817, 3.125, 9.191], [-5.817, -2.382, 9.191], [-7.738, -2.735, 9.205], [-7.738, -8.243, 9.205], [-7.738, 2.772, 9.205], [-11.651, -2.735, 9.205], [-11.651, -8.243, 9.205], [-3.896, -2.735, 9.205], [-9.695, -3.085, 9.18], [-9.695, -8.593, 9.18], [-9.695, 2.422, 9.18], [-13.572, -5.502, 9.418], [-5.817, 0.006, 9.418], [-5.817, -5.502, 9.418], [-11.352, -1.256, 10.479], [-11.352, -6.764, 10.479], [-3.596, -1.256, 10.479], [-8.037, -1.256, 10.479], [-8.037, -6.764, 10.479], [-8.037, 4.251, 10.479], [-11.894, -3.975, 10.814], [-4.117, 1.528, 10.816], [-4.125, -3.983, 10.806], [-7.508, -9.485, 10.821], [-7.496, 1.531, 10.816], [-7.505, -3.982, 10.806], [-9.694, -2.742, 11.82], [-9.687, -8.26, 11.818], [-1.943, -2.752, 11.827], [-5.824, -5.856, 11.954], [-13.571, -5.847, 11.966], [-5.805, -0.346, 11.95], [-7.764, -5.515, 12.017], [-7.759, -11.017, 12.018], [-7.746, -0.011, 12.014], [-11.635, -5.503, 12.014], [-3.863, -0.008, 12.022], [-11.63, -0.013, 12.015], [-9.704, -5.147, 12.042], [-1.932, 0.343, 12.065], [-9.683, 0.343, 12.045], [-13.578, -2.795, 12.179], [-5.8, 2.704, 12.148], [-5.815, -2.806, 12.149], [-11.387, -1.594, 13.132], [-11.369, -7.082, 13.137], [-3.632, -1.569, 13.154], [-7.992, -1.593, 13.128], [-8.034, -7.09, 13.15], [-7.974, 3.925, 13.123], [-11.908, -4.319, 13.669], [-4.084, 1.168, 13.675], [-4.129, -4.336, 13.618], [-7.541, -9.834, 13.693], [-7.45, 1.151, 13.653], [-7.523, -4.322, 13.633], [-9.676, -0.058, 14.583], [-9.718, -5.506, 14.588], [-1.927, -0.033, 14.641], [-5.842, -7.968, 14.653], [-5.784, 2.979, 14.655], [-5.796, -2.542, 14.649], [-7.784, -2.711, 14.719], [-7.81, -8.167, 14.769], [-7.788, 2.771, 14.654], [-11.618, -2.685, 14.746], [-11.585, -8.182, 14.712], [-3.809, -2.737, 14.701], [-9.702, -3.106, 14.757], [-9.711, -8.621, 14.831], [-9.674, 2.332, 14.618], [-13.601, -5.574, 14.968], [-5.764, -0.09, 14.975], [-5.82, -5.501, 14.981], [-11.489, -1.038, 15.707], [-11.523, -6.553, 15.747], [-3.669, -1.198, 15.81], [-7.858, -1.09, 15.7], [-7.922, -6.499, 15.738], [-7.9, 4.29, 15.753], [-13.599, -0.721, 17.825], [-9.716, -3.469, 17.571], [-8.515, -5.966, 17.678], [-15.128, -2.95, 17.56], [-12.426, -3.215, 17.513], [-11.268, -5.683, 17.653], [-10.088, -8.182, 17.656], [-16.718, -5.089, 17.742], [-13.984, -5.358, 17.808], [-12.853, -7.881, 17.678], [-11.699, -10.304, 17.638], [-18.305, -7.312, 17.677], [-15.566, -7.534, 17.667], [-14.414, -10.034, 17.667], [-13.25, -12.568, 17.764], [-12.074, 1.511, 17.575], [-17.113, -9.779, 17.657], [-8.185, -1.244, 17.7], [-7.028, -3.732, 17.538], [-10.932, -0.992, 17.683], [-13.522, 0.908, 19.961], [-9.64, -1.871, 19.917], [-8.479, -4.35, 19.905], [-15.071, -1.328, 20.005], [-12.331, -1.618, 20.003], [-11.181, -4.095, 19.869], [-10.016, -6.556, 19.95], [-16.61, -3.51, 19.965], [-13.891, -3.768, 19.962], [-12.726, -6.286, 20.002], [-11.577, -8.754, 19.954], [-18.19, -5.708, 19.978], [-15.461, -5.989, 20.021], [-14.314, -8.456, 19.945], [-13.144, -10.938, 19.975], [-19.725, -7.933, 19.995], [-17.033, -8.177, 19.915], [-15.858, -10.666, 19.974], [-6.937, -2.148, 19.979], [-10.81, 0.61, 19.942], [-5.665, -3.04, 22.231], [-9.543, -0.286, 22.231], [-8.379, -2.764, 22.231], [-7.216, -5.243, 22.231], [-12.257, -0.011, 22.231], [-11.094, -2.489, 22.231], [-9.93, -4.968, 22.231], [-8.767, -7.446, 22.231], [-13.808, -2.214, 22.231], [-12.645, -4.692, 22.231], [-11.482, -7.17, 22.231], [-10.318, -9.649, 22.231], [-15.359, -4.417, 22.231], [-14.196, -6.895, 22.231], [-13.033, -9.374, 22.231], [-11.869, -11.852, 22.231], [-16.91, -6.62, 22.231], [-15.747, -9.098, 22.231], [-14.584, -11.576, 22.231], [-18.462, -8.823, 22.231], [-13.679, -0.653, 24.477], [-9.801, -3.407, 24.477], [-8.638, -5.885, 24.477], [-15.23, -2.856, 24.477], [-12.516, -3.132, 24.477], [-11.352, -5.61, 24.477], [-10.189, -8.088, 24.477], [-16.781, -5.059, 24.477], [-14.067, -5.335, 24.477], [-12.903, -7.813, 24.477], [-11.74, -10.291, 24.477], [-18.332, -7.262, 24.477], [-15.618, -7.538, 24.477], [-14.454, -10.016, 24.477], [-13.291, -12.494, 24.477], [-12.128, 1.55, 24.477], [-17.169, -9.741, 24.477], [-8.25, -1.204, 24.477], [-7.087, -3.682, 24.477], [-10.965, -0.929, 24.477]]}, "run_times": ["search of a film's placings with PET-MAD (200 atoms): 159 s on 16 vCPUs (AMD EPYC).", "r²SCAN+rVV10 relaxation of a slab, 5 runs (80 to 200 atoms): 53 to 783 s each on 16 vCPUs (AMD EPYC, Intel Xeon).", "r²SCAN+rVV10 levels of a slab (200 atoms): 211 s on 16 vCPUs (AMD EPYC)."]}